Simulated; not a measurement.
{"material": "amorphous In₂₀Ge₁₇Te₆₃", "nominal_atomic_percent": {"Ge": 17.0, "In": 20.0, "Te": 63.0}, "how_its_cells_were_made": "A learned potential (a NEP) cooled 6 melts of about 100 atoms (starting temperature 1200 K) at 0.7 K/ps, under 0.3 GPa, and another, PET-MAD, annealed them. VASP, in r²SCAN+rVV10 without spin, then relaxed each glass's atoms and volume at 0 K. The melts were cooled under a load, which was chosen to bring six trial glasses near their measured densities. So fast a quench leaves more disorder than a real glass has, and the composition may really crystallise or unmix.", "cell": "Number 3 of 6. One cell's values scatter about the glass's.", "atoms_in_the_cell": {"Ge": 17, "In": 20, "Te": 63}, "structure": {"method": "A learned potential's quench, last relaxed in r²SCAN+rVV10 by our DFT code.", "cubic_cell_side_angstrom": 15.062, "positions_angstrom": {"Ge": [[7.13, 7.67, 11.69], [10.68, 8.75, 2.97], [1.68, 10.55, 14.14], [9.97, 9.8, 11.83], [3.63, 10.87, 0.72], [8.32, 4.53, 6.78], [5.79, 7.04, 15.06], [3.67, 12.16, 10.82], [0.54, 12.94, 2.29], [1.03, 4.36, 11.25], [7.19, 0.42, 0.76], [14.91, 2.71, 6.02], [12.1, 12.01, 2.0], [0.01, 1.39, 10.25], [6.49, 10.64, 7.79], [14.81, 14.08, 13.62], [13.07, 5.97, 4.44]], "In": [[5.72, 12.71, 12.59], [13.57, 6.26, 0.72], [0.78, 3.59, 2.6], [9.64, 13.48, 7.89], [4.04, 1.56, 10.39], [2.87, 7.16, 12.51], [4.15, 4.28, 0.44], [14.26, 9.63, 4.11], [7.55, 4.34, 10.59], [3.25, 10.23, 5.35], [12.85, 3.81, 13.09], [11.45, 0.28, 0.45], [6.4, 7.84, 7.71], [5.52, 13.44, 5.72], [9.1, 11.57, 0.2], [5.29, 6.81, 3.69], [12.35, 10.27, 8.78], [13.83, 7.89, 11.66], [9.39, 14.16, 11.88], [3.51, 1.36, 3.97]], "Te": [[14.75, 11.39, 7.9], [8.09, 11.71, 11.09], [3.95, 7.49, 6.08], [8.21, 6.96, 5.84], [5.55, 6.34, 9.91], [11.28, 1.9, 6.38], [6.62, 1.94, 9.17], [9.32, 9.0, 14.2], [2.79, 1.98, 1.31], [1.56, 10.8, 11.54], [13.51, 4.84, 6.76], [12.31, 7.46, 9.07], [14.38, 0.75, 7.69], [9.38, 14.89, 2.26], [5.94, 4.09, 3.76], [10.65, 2.71, 14.41], [13.83, 2.01, 3.75], [2.8, 12.9, 6.45], [10.7, 14.43, 5.55], [10.57, 0.3, 9.72], [5.28, 0.58, 12.83], [6.89, 4.05, 1.15], [13.46, 12.32, 4.27], [1.47, 14.53, 4.59], [7.92, 5.5, 13.1], [0.26, 6.52, 3.18], [14.46, 11.7, 14.76], [3.91, 4.54, 12.75], [11.06, 13.07, 13.83], [2.48, 3.5, 9.14], [1.13, 6.95, 10.24], [12.53, 10.61, 11.63], [6.57, 12.72, 0.27], [11.64, 4.94, 2.46], [6.74, 13.33, 8.3], [11.85, 8.18, 5.29], [1.9, 10.38, 2.81], [0.67, 8.11, 14.12], [14.26, 0.28, 0.81], [6.85, 8.54, 2.05], [9.8, 4.42, 8.9], [13.38, 14.57, 11.49], [3.1, 13.56, 0.89], [0.59, 9.15, 6.63], [13.42, 3.63, 10.38], [9.63, 11.19, 3.05], [12.79, 9.3, 1.49], [0.11, 4.18, 14.73], [5.82, 3.65, 7.17], [8.05, 1.31, 13.21], [9.43, 3.26, 4.81], [2.35, 14.29, 13.32], [6.2, 10.8, 5.07], [6.12, 0.47, 4.1], [9.23, 6.72, 2.15], [11.98, 6.54, 13.36], [2.27, 3.6, 5.29], [9.94, 10.74, 7.51], [2.46, 14.32, 9.94], [9.63, 7.77, 10.17], [5.07, 8.94, 13.05], [3.37, 6.81, 1.47], [3.95, 10.49, 8.79]]}}, "density": {"method": "The volume that VASP's r²SCAN+rVV10 gave after the learned potential's quench.", "known_error": "It was about 4% under the measured density in 32 chalcogenide glasses and films.", "g_per_cm3": 5.62}, "thermal_conductivity": {"method": "Calculated by the harmonic theory of Allen and Feldman, in r²SCAN+rVV10 without spin, by our plane-wave PAW DFT code. That relaxed the cell's atoms again at its volume, to 0.003 eV/Å, and found its force constants by perturbation theory, at 300 eV and Γ. They were interpolated to 4×4×4 wavevectors, with the long-ranged forces of the Born charges. A mode's diffusivity sums its couplings to the others by the heat flux, and we gave that sum's delta function a Gaussian's standard deviation of 0.3 meV, which is four spacings of the lower half of the modes. The modes have Bose–Einstein statistics, and the structure is frozen at every temperature. Anharmonicity, the long free paths of sound waves, any electrons' heat and a film's interfaces are left out.", "known_error": "It usually reads low, and it failed its check on changes. For about 35 chalcogenide glasses and films at room temperature, it gave a median of about 0.75 of the measured value, and 0.6 to 1.15 for eight in ten. Most bulk selenides read about 0.7, as did Ge₂Sb₂Te₅, the best-measured film, while one laboratory's films and two Te-rich glasses mostly read high. It followed the changes among bulk Ge–Ga–Se glasses, but among like tellurides it did worse than assuming none. Other temperatures are unchecked, and many such glasses soften or crystallise below 600 K.", "at_300_k_w_per_m_k": 0.135, "along_x_y_and_z_at_300_k_w_per_m_k": [0.143, 0.126, 0.136], "by_temperature_w_per_m_k": {"100 K": 0.127, "150 K": 0.132, "200 K": 0.134, "250 K": 0.135, "300 K": 0.135, "400 K": 0.136, "500 K": 0.136, "600 K": 0.136}}, "dielectric_response": {"method": "Perturbation theory in r²SCAN+rVV10 by our DFT code, on one shifted k-point, with the ions' part from the harmonic modes at Γ. One soft mode can dominate that part in a cell.", "known_error": "These weren't checked against measurements, and defect levels in a quenched cell's gap can inflate them. In 99 chalcogenide cells the electronic constant was a median 6% above that of a method in VASP, and the static one 9%. In this cell, the program warned that the k-points may be too few for this response.", "electronic_dielectric_constant": 16.2, "static_dielectric_constant": 29.3, "mean_born_charges_e": {"Ge": 2.12, "In": 3.0, "Te": -1.52}}, "run_times": ["r²SCAN+rVV10 relaxation, perturbation theory with a field and Allen–Feldman sums in our DFT code (100 atoms): 2,765 s on 16 vCPUs (AMD EPYC)."]}